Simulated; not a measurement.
{"material": "amorphous Y₀.₈Ti₀.₂O₁.₆ on 4H-SiC", "family": "amorphous insulators on GaN and silicon carbide", "design": {"channel": "4H-SiC", "host": "Y", "guest": "Ti", "share": 0.2, "nitrogen": 0}, "what": "one periodic stack of amorphous Y₀.₈Ti₀.₂O₁.₆ and 4H-SiC(0001), with two interfaces", "formula": "Ti7Y28C120H24O68Si120", "method": "Quenched from the melt with the learned potential PET-MAD, and partly relaxed in r²SCAN with the channel's inner planes held. The barriers use this stack's line-up, HSE06 edges for the channel, and dielectric-dependent PBE0 edges for the vibrating glass. The channel is two mirrored halves, whose backs are capped with hydrogen and face each other across a gap.", "check_against_measurements": {"summary": "Barriers for holes were compared with 18 photoemission values from three groups, mostly of simple oxides on GaN. A change of insulator within one group's values was 0.63 eV off, against 1.03 eV for predicting no change, but among the metal oxides alone it was hardly better than predicting no change. Barriers for electrons failed the same check (1.6 eV off, no better than no change), and oxynitrides, the interface's own dipole and the other properties are unchecked.", "properties": {"barrier for holes": {"bar": "missed, with an error in a change of 0.63 eV, where 0.5 was allowed and predicting no change gives 1.03", "least_change_taken_as_resolved": "0.65 eV"}}, "failed": {"barrier for electrons": "an error in a change of 1.63 eV, against a bar of 0.50 and 1.60 for predicting no change"}}, "known_limit": "Against 12 measured cases on GaN and SiC, ten of this method's conduction edges were within about 0.8 eV, as often high as low. MgO's was about 3 eV too low, and that of an oxide of Al and Ti 1.5 eV too high. So a change in the barrier for electrons between insulators was no better than predicting none.", "caveats": ["By our own rule, a cell is partly crystallised if its cations' strongest Bragg peak is over half a perfect crystal's. Glassy ones have 0.15 to 0.4 of it, and some lie between.", "The hybrid's gaps of these glasses can miss those of real films by about 2 eV either way. Silica's is 9.9 eV against a measured 8.9 (Afanas'ev and Stesmans, 2000), and MgO's barriers on GaN are 2.3 eV for holes and 0.1 for electrons, against a measured 1.2 and 2.8 (Supardan and colleagues, 2019)."], "quench_ps": 13.8, "partly_crystallised": false, "strongest_bragg_peak_of_the_cations": 0.488, "barriers_ev": {"electrons": -0.36, "holes": 2.728}, "r2scan_gap_at_one_k_point_ev": 1.706, "largest_force_left_ev_angstrom": 0.088, "structure_from_learned_potential": {"lattice_angstrom": [[9.228, 5.328, 0.0], [-9.228, 5.328, 0.0], [0.0, 0.0, 44.625]], "sites_fractional": [["Si", 0.0016, 0.5036, 0.6151], ["Si", 0.1642, 0.8362, 0.6124], ["Si", 0.001, 0.005, 0.6133], ["Si", 0.162, 0.332, 0.6143], ["Si", 0.3322, 0.6634, 0.6162], ["Si", 0.3287, 0.1671, 0.6136], ["Si", 0.4943, 0.4949, 0.6144], ["Si", 0.6652, 0.8344, 0.6152], ["Si", 0.4967, 0.0038, 0.6157], ["Si", 0.6657, 0.3363, 0.6137], ["Si", 0.8383, 0.6714, 0.6139], ["Si", 0.8321, 0.1721, 0.616], ["C", 0.1681, 0.6686, 0.6007], ["C", 0.3321, 0.0014, 0.5999], ["C", 0.1647, 0.1684, 0.5991], ["C", 0.3315, 0.4995, 0.6002], ["C", 0.4979, 0.8345, 0.6019], ["C", 0.4983, 0.3331, 0.5996], ["C", 0.6657, 0.6661, 0.6016], ["C", 0.8315, 0.0029, 0.6013], ["C", 0.6647, 0.1681, 0.6006], ["C", 0.8347, 0.5032, 0.6004], ["C", 0.9988, 0.8368, 0.5989], ["C", 0.9973, 0.3356, 0.6005], ["Si", 0.1672, 0.6666, 0.5581], ["Si", 0.3336, 0.0003, 0.5577], ["Si", 0.1663, 0.167, 0.5574], ["Si", 0.333, 0.5001, 0.558], ["Si", 0.4993, 0.8335, 0.5586], ["Si", 0.4995, 0.3333, 0.5576], ["Si", 0.6664, 0.6665, 0.5583], ["Si", 0.8328, 0.0008, 0.5583], ["Si", 0.6663, 0.1666, 0.5582], ["Si", 0.8338, 0.5005, 0.5579], ["Si", 0.9996, 0.8339, 0.5571], ["Si", 0.9992, 0.3336, 0.5582], ["C", 0.1667, 0.5, 0.5437], ["C", 0.3333, 0.8333, 0.5437], ["C", 0.1667, 1.0, 0.5437], ["C", 0.3333, 0.3333, 0.5437], ["C", 0.5, 0.6667, 0.5437], ["C", 0.5, 0.1667, 0.5437], ["C", 0.6667, 0.5, 0.5437], ["C", 0.8333, 0.8333, 0.5437], ["C", 0.6667, 1.0, 0.5437], ["C", 0.8333, 0.3333, 0.5437], ["C", 0.0, 0.6667, 0.5437], ["C", 0.0, 0.1667, 0.5437], ["Si", 0.1667, 0.5, 0.5013], ["Si", 0.3333, 0.8333, 0.5013], ["Si", 0.1667, 1.0, 0.5013], ["Si", 0.3333, 0.3333, 0.5013], ["Si", 0.5, 0.6667, 0.5013], ["Si", 0.5, 0.1667, 0.5013], ["Si", 0.6667, 0.5, 0.5013], ["Si", 0.8333, 0.8333, 0.5013], ["Si", 0.6667, 1.0, 0.5013], ["Si", 0.8333, 0.3333, 0.5013], ["Si", 0.0, 0.6667, 0.5013], ["Si", 0.0, 0.1667, 0.5013], ["C", 0.1667, 0.6667, 0.4871], ["C", 0.3333, 0.0, 0.4871], ["C", 0.1667, 0.1667, 0.4871], ["C", 0.3333, 0.5, 0.4871], ["C", 0.5, 0.8333, 0.4871], ["C", 0.5, 0.3333, 0.4871], ["C", 0.6667, 0.6667, 0.4871], ["C", 0.8333, 0.0, 0.4871], ["C", 0.6667, 0.1667, 0.4871], ["C", 0.8333, 0.5, 0.4871], ["C", 0.0, 0.8333, 0.4871], ["C", 0.0, 0.3333, 0.4871], ["Si", 0.1667, 0.6667, 0.4448], ["Si", 0.3333, 0.0, 0.4448], ["Si", 0.1667, 0.1667, 0.4448], ["Si", 0.3333, 0.5, 0.4448], ["Si", 0.5, 0.8333, 0.4448], ["Si", 0.5, 0.3333, 0.4448], ["Si", 0.6667, 0.6667, 0.4448], ["Si", 0.8333, 0.0, 0.4448], ["Si", 0.6667, 0.1667, 0.4448], ["Si", 0.8333, 0.5, 0.4448], ["Si", 0.0, 0.8333, 0.4448], ["Si", 0.0, 0.3333, 0.4448], ["C", 1.0, 0.5, 0.4308], ["C", 0.1667, 0.8333, 0.4308], ["C", 0.0, 0.0, 0.4308], ["C", 0.1667, 0.3333, 0.4308], ["C", 0.3333, 0.6667, 0.4308], ["C", 0.3333, 0.1667, 0.4308], ["C", 0.5, 0.5, 0.4308], ["C", 0.6667, 0.8333, 0.4308], ["C", 0.5, 1.0, 0.4308], ["C", 0.6667, 0.3333, 0.4308], ["C", 0.8333, 0.6667, 0.4308], ["C", 0.8333, 0.1667, 0.4308], ["Si", 1.0, 0.5, 0.3884], ["Si", 0.1667, 0.8333, 0.3884], ["Si", 0.0, 0.0, 0.3884], ["Si", 0.1667, 0.3333, 0.3884], ["Si", 0.3333, 0.6667, 0.3884], ["Si", 0.3333, 0.1667, 0.3884], ["Si", 0.5, 0.5, 0.3884], ["Si", 0.6667, 0.8333, 0.3884], ["Si", 0.5, 1.0, 0.3884], ["Si", 0.6667, 0.3333, 0.3884], ["Si", 0.8333, 0.6667, 0.3884], ["Si", 0.8333, 0.1667, 0.3884], ["C", 0.1667, 0.6667, 0.3743], ["C", 0.3333, 0.0, 0.3743], ["C", 0.1667, 0.1667, 0.3743], ["C", 0.3333, 0.5, 0.3743], ["C", 0.5, 0.8333, 0.3743], ["C", 0.5, 0.3333, 0.3743], ["C", 0.6667, 0.6667, 0.3743], ["C", 0.8333, 0.0, 0.3743], ["C", 0.6667, 0.1667, 0.3743], ["C", 0.8333, 0.5, 0.3743], ["C", 0.0, 0.8333, 0.3743], ["C", 0.0, 0.3333, 0.3743], ["H", 0.1667, 0.6667, 0.3503], ["H", 0.3333, 0.0, 0.3503], ["H", 0.1667, 0.1667, 0.3503], ["H", 0.3333, 0.5, 0.3503], ["H", 0.5, 0.8333, 0.3503], ["H", 0.5, 0.3333, 0.3503], ["H", 0.6667, 0.6667, 0.3503], ["H", 0.8333, 0.0, 0.3503], ["H", 0.6667, 0.1667, 0.3503], ["H", 0.8333, 0.5, 0.3503], ["H", 0.0, 0.8333, 0.3503], ["H", 0.0, 0.3333, 0.3503], ["Si", 0.0057, 0.5056, 0.9983], ["Si", 0.171, 0.8385, 0.0002], ["Si", 0.0044, 0.0075, 0.9992], ["Si", 0.1696, 0.3376, 0.9984], ["Si", 0.3391, 0.6721, 0.0001], ["Si", 0.3397, 0.1723, 0.9993], ["Si", 0.5025, 0.5057, 0.0014], ["Si", 0.673, 0.836, 0.9992], ["Si", 0.5035, 0.0009, 0.0015], ["Si", 0.6656, 0.3376, 0.0016], ["Si", 0.8374, 0.6692, 0.9982], ["Si", 0.8346, 0.1725, 0.9982], ["C", 0.1696, 0.6707, 0.0138], ["C", 0.3367, 0.0047, 0.0141], ["C", 0.1725, 0.1725, 0.0131], ["C", 0.3344, 0.5026, 0.0139], ["C", 0.5058, 0.8357, 0.0148], ["C", 0.5005, 0.3375, 0.015], ["C", 0.6714, 0.6692, 0.0138], ["C", 0.837, 0.0064, 0.0134], ["C", 0.6688, 0.1711, 0.0142], ["C", 0.8372, 0.5027, 0.0133], ["C", 0.0027, 0.8375, 0.0134], ["C", 0.003, 0.3374, 0.0127], ["Si", 0.1667, 0.6671, 0.0561], ["Si", 0.3335, 0.0008, 0.0564], ["Si", 0.1678, 0.1678, 0.0558], ["Si", 0.3331, 0.5001, 0.0563], ["Si", 0.5011, 0.8335, 0.0565], ["Si", 0.4996, 0.3337, 0.0569], ["Si", 0.6678, 0.6673, 0.0562], ["Si", 0.8339, 0.0013, 0.0558], ["Si", 0.6675, 0.1674, 0.0564], ["Si", 0.8345, 0.5008, 0.056], ["Si", 0.0, 0.8338, 0.0559], ["Si", 0.0005, 0.3339, 0.0556], ["C", 0.1667, 0.5, 0.0704], ["C", 0.3333, 0.8333, 0.0704], ["C", 0.1667, 1.0, 0.0704], ["C", 0.3333, 0.3333, 0.0704], ["C", 0.5, 0.6667, 0.0704], ["C", 0.5, 0.1667, 0.0704], ["C", 0.6667, 0.5, 0.0704], ["C", 0.8333, 0.8333, 0.0704], ["C", 0.6667, 1.0, 0.0704], ["C", 0.8333, 0.3333, 0.0704], ["C", 0.0, 0.6667, 0.0704], ["C", 0.0, 0.1667, 0.0704], ["Si", 0.1667, 0.5, 0.1128], ["Si", 0.3333, 0.8333, 0.1128], ["Si", 0.1667, 1.0, 0.1128], ["Si", 0.3333, 0.3333, 0.1128], ["Si", 0.5, 0.6667, 0.1128], ["Si", 0.5, 0.1667, 0.1128], ["Si", 0.6667, 0.5, 0.1128], ["Si", 0.8333, 0.8333, 0.1128], ["Si", 0.6667, 1.0, 0.1128], ["Si", 0.8333, 0.3333, 0.1128], ["Si", 0.0, 0.6667, 0.1128], ["Si", 0.0, 0.1667, 0.1128], ["C", 0.1667, 0.6667, 0.127], ["C", 0.3333, 0.0, 0.127], ["C", 0.1667, 0.1667, 0.127], ["C", 0.3333, 0.5, 0.127], ["C", 0.5, 0.8333, 0.127], ["C", 0.5, 0.3333, 0.127], ["C", 0.6667, 0.6667, 0.127], ["C", 0.8333, 0.0, 0.127], ["C", 0.6667, 0.1667, 0.127], ["C", 0.8333, 0.5, 0.127], ["C", 0.0, 0.8333, 0.127], ["C", 0.0, 0.3333, 0.127], ["Si", 0.1667, 0.6667, 0.1693], ["Si", 0.3333, 0.0, 0.1693], ["Si", 0.1667, 0.1667, 0.1693], ["Si", 0.3333, 0.5, 0.1693], ["Si", 0.5, 0.8333, 0.1693], ["Si", 0.5, 0.3333, 0.1693], ["Si", 0.6667, 0.6667, 0.1693], ["Si", 0.8333, 0.0, 0.1693], ["Si", 0.6667, 0.1667, 0.1693], ["Si", 0.8333, 0.5, 0.1693], ["Si", 0.0, 0.8333, 0.1693], ["Si", 0.0, 0.3333, 0.1693], ["C", 1.0, 0.5, 0.1833], ["C", 0.1667, 0.8333, 0.1833], ["C", 0.0, 0.0, 0.1833], ["C", 0.1667, 0.3333, 0.1833], ["C", 0.3333, 0.6667, 0.1833], ["C", 0.3333, 0.1667, 0.1833], ["C", 0.5, 0.5, 0.1833], ["C", 0.6667, 0.8333, 0.1833], ["C", 0.5, 1.0, 0.1833], ["C", 0.6667, 0.3333, 0.1833], ["C", 0.8333, 0.6667, 0.1833], ["C", 0.8333, 0.1667, 0.1833], ["Si", 1.0, 0.5, 0.2257], ["Si", 0.1667, 0.8333, 0.2257], ["Si", 0.0, 0.0, 0.2257], ["Si", 0.1667, 0.3333, 0.2257], ["Si", 0.3333, 0.6667, 0.2257], ["Si", 0.3333, 0.1667, 0.2257], ["Si", 0.5, 0.5, 0.2257], ["Si", 0.6667, 0.8333, 0.2257], ["Si", 0.5, 1.0, 0.2257], ["Si", 0.6667, 0.3333, 0.2257], ["Si", 0.8333, 0.6667, 0.2257], ["Si", 0.8333, 0.1667, 0.2257], ["C", 0.1667, 0.6667, 0.2398], ["C", 0.3333, 0.0, 0.2398], ["C", 0.1667, 0.1667, 0.2398], ["C", 0.3333, 0.5, 0.2398], ["C", 0.5, 0.8333, 0.2398], ["C", 0.5, 0.3333, 0.2398], ["C", 0.6667, 0.6667, 0.2398], ["C", 0.8333, 0.0, 0.2398], ["C", 0.6667, 0.1667, 0.2398], ["C", 0.8333, 0.5, 0.2398], ["C", 0.0, 0.8333, 0.2398], ["C", 0.0, 0.3333, 0.2398], ["H", 0.1667, 0.6667, 0.2638], ["H", 0.3333, 0.0, 0.2638], ["H", 0.1667, 0.1667, 0.2638], ["H", 0.3333, 0.5, 0.2638], ["H", 0.5, 0.8333, 0.2638], ["H", 0.5, 0.3333, 0.2638], ["H", 0.6667, 0.6667, 0.2638], ["H", 0.8333, 0.0, 0.2638], ["H", 0.6667, 0.1667, 0.2638], ["H", 0.8333, 0.5, 0.2638], ["H", 0.0, 0.8333, 0.2638], ["H", 0.0, 0.3333, 0.2638], ["O", 0.1524, 0.3769, 0.7255], ["O", 0.015, 0.0179, 0.963], ["Y", 0.0452, 0.4133, 0.8643], ["O", 0.2448, 0.6053, 0.8461], ["Ti", 0.4232, 0.2964, 0.8678], ["O", 0.4228, 0.9993, 0.8371], ["O", 0.9782, 0.5561, 0.7932], ["O", 0.2804, 0.617, 0.7765], ["O", 0.6631, 0.8316, 0.6523], ["O", 0.6498, 0.3474, 0.9647], ["O", 0.0924, 0.3244, 0.8163], ["O", 0.391, 0.125, 0.8877], ["O", 0.6774, 0.951, 0.7306], ["O", 0.4928, 0.6028, 0.7128], ["O", 0.8576, 0.9962, 0.8283], ["Y", 0.8364, 0.4099, 0.6859], ["Y", 0.6423, 0.1235, 0.7513], ["O", 0.1694, 0.3389, 0.9613], ["O", 0.0372, 0.2527, 0.8964], ["Y", 0.0627, 0.4705, 0.7556], ["O", 0.0223, 0.5671, 0.7173], ["Y", 0.2051, 0.6754, 0.9316], ["Y", 0.6631, 0.6457, 0.6791], ["O", 0.5044, 0.9955, 0.9653], ["O", 0.9991, 0.9618, 0.8899], ["Y", 0.9964, 0.853, 0.9359], ["O", 0.2402, 0.5213, 0.9038], ["O", 0.3244, 0.6486, 0.6532], ["O", 0.507, 0.7273, 0.8246], ["Y", 0.607, 0.1214, 0.8677], ["Y", 0.5502, 0.4618, 0.7448], ["Y", 0.8362, 0.8872, 0.7463], ["Y", 0.4832, 0.2256, 0.6817], ["Y", 0.6583, 0.9803, 0.9344], ["Y", 0.2133, 0.8583, 0.747], ["O", 0.6288, 0.1629, 0.915], ["O", 0.7178, 0.7516, 0.8678], ["O", 0.3454, 0.8091, 0.7161], ["O", 0.0102, 0.5108, 0.961], ["O", 0.2882, 0.184, 0.8398], ["O", 0.2609, 0.066, 0.7585], ["O", 0.66, 0.1922, 0.7056], ["Y", 0.7605, 0.377, 0.8079], ["O", 0.6677, 0.3455, 0.6504], ["O", 0.1721, 0.8483, 0.9071], ["Y", 0.468, 0.7465, 0.7444], ["O", 0.4369, 0.4739, 0.8569], ["O", 0.3511, 0.3267, 0.9101], ["O", 0.1819, 0.8576, 0.8021], ["Y", 0.7149, 0.7533, 0.8134], ["O", 0.8552, 0.8344, 0.7011], ["Ti", 0.1904, 0.3428, 0.9206], ["Y", 0.7747, 0.566, 0.8704], ["O", 0.6017, 0.326, 0.8506], ["O", 0.325, 0.167, 0.6495], ["O", 0.8215, 0.1812, 0.9616], ["Y", 0.4452, 0.6774, 0.8759], ["O", 0.6355, 0.6966, 0.7664], ["O", 0.1473, 0.8367, 0.649], ["O", 0.8485, 0.2617, 0.7763], ["O", 0.3635, 0.1851, 0.9617], ["O", 0.9194, 0.8073, 0.7826], ["Y", 0.1951, 0.221, 0.7482], ["O", 0.588, 0.2818, 0.7747], ["O", 0.8474, 0.6704, 0.9618], ["O", 0.6807, 0.472, 0.7059], ["O", 0.5013, 0.5019, 0.964], ["O", 0.7298, 0.0053, 0.8857], ["O", 0.8576, 0.6888, 0.6515], ["Y", 0.3805, 0.1289, 0.7993], ["O", 0.4958, 0.0141, 0.6528], ["O", 0.4867, 0.485, 0.6514], ["O", 0.1798, 0.8469, 0.963], ["Ti", 0.9873, 0.7216, 0.8081], ["O", 0.9155, 0.4827, 0.8895], ["Y", 0.8118, 0.362, 0.9328], ["Ti", 0.5084, 0.3735, 0.9403], ["O", 0.7613, 0.578, 0.8199], ["O", 0.8231, 0.2444, 0.8368], ["Ti", 0.0052, 0.8664, 0.674], ["Y", 0.3298, 0.4821, 0.8137], ["Y", 0.1865, 0.9523, 0.8646], ["O", 0.9912, 0.7498, 0.849], ["O", 0.4377, 0.8406, 0.9066], ["Y", 0.3483, 0.7965, 0.8131], ["O", 0.4476, 0.9437, 0.7722], ["O", 0.9688, 0.0997, 0.7709], ["O", 0.8237, 0.1767, 0.6528], ["O", 0.1289, 0.8865, 0.7044], ["Ti", 0.9227, 0.1758, 0.805], ["Y", 0.1888, 0.7061, 0.6804], ["Y", 0.297, 0.4329, 0.6848], ["O", 0.6414, 0.4507, 0.9104], ["Ti", 0.8464, 0.9504, 0.8697], ["O", 0.0093, 0.0042, 0.6503], ["Y", 0.6623, 0.0061, 0.6796], ["Y", 0.3779, 0.0209, 0.9307], ["O", 0.1544, 0.325, 0.65], ["O", 0.3654, 0.358, 0.7793], ["O", 0.6831, 0.8374, 0.9632], ["O", 0.0055, 0.5154, 0.652], ["O", 0.3415, 0.6745, 0.9643], ["O", 0.3713, 0.3006, 0.7136]]}, "structure_after_r2scan": {"lattice_angstrom": [[9.228, 5.328, 0.0], [-9.228, 5.328, 0.0], [0.0, 0.0, 44.625]], "sites_fractional": [["Si", 0.9984, 0.5003, 0.6145], ["Si", 0.1637, 0.8333, 0.613], ["Si", 0.0005, 0.0022, 0.6137], ["Si", 0.1606, 0.3329, 0.614], ["Si", 0.3321, 0.6637, 0.615], ["Si", 0.3283, 0.1688, 0.6142], ["Si", 0.4931, 0.4948, 0.6133], ["Si", 0.6634, 0.8289, 0.6144], ["Si", 0.4977, 0.9989, 0.6152], ["Si", 0.6626, 0.3322, 0.6141], ["Si", 0.8353, 0.6676, 0.613], ["Si", 0.8315, 0.1692, 0.6158], ["C", 0.1657, 0.6666, 0.6004], ["C", 0.3319, 0.0011, 0.601], ["C", 0.1637, 0.1674, 0.5996], ["C", 0.33, 0.4985, 0.5996], ["C", 0.4984, 0.8327, 0.6009], ["C", 0.4972, 0.3315, 0.5996], ["C", 0.6648, 0.6635, 0.6006], ["C", 0.8311, 0.0001, 0.6015], ["C", 0.664, 0.1657, 0.6007], ["C", 0.8313, 0.4992, 0.6005], ["C", 0.9985, 0.8346, 0.5992], ["C", 0.9954, 0.3335, 0.6001], ["Si", 0.1666, 0.6663, 0.5579], ["Si", 0.3335, 0.0004, 0.5581], ["Si", 0.1662, 0.1668, 0.5576], ["Si", 0.3325, 0.4997, 0.5577], ["Si", 0.4996, 0.8333, 0.5582], ["Si", 0.4994, 0.3327, 0.5576], ["Si", 0.6662, 0.6659, 0.5578], ["Si", 0.833, 0.0004, 0.5583], ["Si", 0.6662, 0.1663, 0.5582], ["Si", 0.8329, 0.4995, 0.5578], ["Si", 0.9997, 0.8336, 0.5572], ["Si", 0.9988, 0.3332, 0.5579], ["C", 0.1667, 0.5, 0.5437], ["C", 0.3333, 0.8333, 0.5437], ["C", 0.1667, 1.0, 0.5437], ["C", 0.3333, 0.3333, 0.5437], ["C", 0.5, 0.6667, 0.5437], ["C", 0.5, 0.1667, 0.5437], ["C", 0.6667, 0.5, 0.5437], ["C", 0.8333, 0.8333, 0.5437], ["C", 0.6667, 1.0, 0.5437], ["C", 0.8333, 0.3333, 0.5437], ["C", 0.0, 0.6667, 0.5437], ["C", 0.0, 0.1667, 0.5437], ["Si", 0.1667, 0.5, 0.5013], ["Si", 0.3333, 0.8333, 0.5013], ["Si", 0.1667, 1.0, 0.5013], ["Si", 0.3333, 0.3333, 0.5013], ["Si", 0.5, 0.6667, 0.5013], ["Si", 0.5, 0.1667, 0.5013], ["Si", 0.6667, 0.5, 0.5013], ["Si", 0.8333, 0.8333, 0.5013], ["Si", 0.6667, 1.0, 0.5013], ["Si", 0.8333, 0.3333, 0.5013], ["Si", 0.0, 0.6667, 0.5013], ["Si", 0.0, 0.1667, 0.5013], ["C", 0.1667, 0.6667, 0.4871], ["C", 0.3333, 0.0, 0.4871], ["C", 0.1667, 0.1667, 0.4871], ["C", 0.3333, 0.5, 0.4871], ["C", 0.5, 0.8333, 0.4871], ["C", 0.5, 0.3333, 0.4871], ["C", 0.6667, 0.6667, 0.4871], ["C", 0.8333, 0.0, 0.4871], ["C", 0.6667, 0.1667, 0.4871], ["C", 0.8333, 0.5, 0.4871], ["C", 0.0, 0.8333, 0.4871], ["C", 0.0, 0.3333, 0.4871], ["Si", 0.1667, 0.6667, 0.4448], ["Si", 0.3333, 0.0, 0.4448], ["Si", 0.1667, 0.1667, 0.4448], ["Si", 0.3333, 0.5, 0.4448], ["Si", 0.5, 0.8333, 0.4448], ["Si", 0.5, 0.3333, 0.4448], ["Si", 0.6667, 0.6667, 0.4448], ["Si", 0.8333, 0.0, 0.4448], ["Si", 0.6667, 0.1667, 0.4448], ["Si", 0.8333, 0.5, 0.4448], ["Si", 0.0, 0.8333, 0.4448], ["Si", 0.0, 0.3333, 0.4448], ["C", 1.0, 0.5, 0.4308], ["C", 0.1667, 0.8333, 0.4308], ["C", 0.0, 0.0, 0.4308], ["C", 0.1667, 0.3333, 0.4308], ["C", 0.3333, 0.6667, 0.4308], ["C", 0.3333, 0.1667, 0.4308], ["C", 0.5, 0.5, 0.4308], ["C", 0.6667, 0.8333, 0.4308], ["C", 0.5, 1.0, 0.4308], ["C", 0.6667, 0.3333, 0.4308], ["C", 0.8333, 0.6667, 0.4308], ["C", 0.8333, 0.1667, 0.4308], ["Si", 1.0, 0.5, 0.3884], ["Si", 0.1667, 0.8333, 0.3884], ["Si", 0.0, 0.0, 0.3884], ["Si", 0.1667, 0.3333, 0.3884], ["Si", 0.3333, 0.6667, 0.3884], ["Si", 0.3333, 0.1667, 0.3884], ["Si", 0.5, 0.5, 0.3884], ["Si", 0.6667, 0.8333, 0.3884], ["Si", 0.5, 1.0, 0.3884], ["Si", 0.6667, 0.3333, 0.3884], ["Si", 0.8333, 0.6667, 0.3884], ["Si", 0.8333, 0.1667, 0.3884], ["C", 0.1667, 0.6667, 0.3743], ["C", 0.3333, 0.0, 0.3743], ["C", 0.1667, 0.1667, 0.3743], ["C", 0.3333, 0.5, 0.3743], ["C", 0.5, 0.8333, 0.3743], ["C", 0.5, 0.3333, 0.3743], ["C", 0.6667, 0.6667, 0.3743], ["C", 0.8333, 0.0, 0.3743], ["C", 0.6667, 0.1667, 0.3743], ["C", 0.8333, 0.5, 0.3743], ["C", 0.0, 0.8333, 0.3743], ["C", 0.0, 0.3333, 0.3743], ["H", 0.1667, 0.6667, 0.3503], ["H", 0.3333, 0.0, 0.3503], ["H", 0.1667, 0.1667, 0.3503], ["H", 0.3333, 0.5, 0.3503], ["H", 0.5, 0.8333, 0.3503], ["H", 0.5, 0.3333, 0.3503], ["H", 0.6667, 0.6667, 0.3503], ["H", 0.8333, 0.0, 0.3503], ["H", 0.6667, 0.1667, 0.3503], ["H", 0.8333, 0.5, 0.3503], ["H", 0.0, 0.8333, 0.3503], ["H", 0.0, 0.3333, 0.3503], ["Si", 0.002, 0.4999, 0.9989], ["Si", 0.1692, 0.8337, 0.0006], ["Si", 0.0031, 0.0027, 0.999], ["Si", 0.1686, 0.3335, 0.9988], ["Si", 0.3376, 0.669, 0.9999], ["Si", 0.3388, 0.1676, 0.9996], ["Si", 0.5017, 0.5016, 0.0011], ["Si", 0.6709, 0.8305, 1.0], ["Si", 0.5035, 0.9966, 0.0016], ["Si", 0.665, 0.3329, 0.0021], ["Si", 0.835, 0.6646, 0.9989], ["Si", 0.8333, 0.167, 0.9986], ["C", 0.1678, 0.6662, 0.0137], ["C", 0.3363, 0.0005, 0.0139], ["C", 0.1711, 0.1683, 0.0129], ["C", 0.334, 0.5, 0.0135], ["C", 0.5041, 0.8317, 0.0149], ["C", 0.4998, 0.334, 0.0149], ["C", 0.6695, 0.6647, 0.0142], ["C", 0.8361, 0.0019, 0.0133], ["C", 0.6681, 0.167, 0.0143], ["C", 0.8355, 0.4989, 0.0137], ["C", 0.0014, 0.8339, 0.0135], ["C", 0.0017, 0.333, 0.0127], ["Si", 0.1664, 0.6662, 0.0561], ["Si", 0.3335, 0.0002, 0.0564], ["Si", 0.1675, 0.167, 0.0559], ["Si", 0.3332, 0.4999, 0.0562], ["Si", 0.5007, 0.8327, 0.0566], ["Si", 0.4994, 0.3333, 0.0569], ["Si", 0.6673, 0.6663, 0.0564], ["Si", 0.8338, 0.0006, 0.0558], ["Si", 0.6672, 0.1666, 0.0565], ["Si", 0.8341, 0.5001, 0.0562], ["Si", 0.9998, 0.8333, 0.056], ["Si", 0.0001, 0.3331, 0.0557], ["C", 0.1667, 0.5, 0.0704], ["C", 0.3333, 0.8333, 0.0704], ["C", 0.1667, 1.0, 0.0704], ["C", 0.3333, 0.3333, 0.0704], ["C", 0.5, 0.6667, 0.0704], ["C", 0.5, 0.1667, 0.0704], ["C", 0.6667, 0.5, 0.0704], ["C", 0.8333, 0.8333, 0.0704], ["C", 0.6667, 1.0, 0.0704], ["C", 0.8333, 0.3333, 0.0704], ["C", 0.0, 0.6667, 0.0704], ["C", 0.0, 0.1667, 0.0704], ["Si", 0.1667, 0.5, 0.1128], ["Si", 0.3333, 0.8333, 0.1128], ["Si", 0.1667, 1.0, 0.1128], ["Si", 0.3333, 0.3333, 0.1128], ["Si", 0.5, 0.6667, 0.1128], ["Si", 0.5, 0.1667, 0.1128], ["Si", 0.6667, 0.5, 0.1128], ["Si", 0.8333, 0.8333, 0.1128], ["Si", 0.6667, 1.0, 0.1128], ["Si", 0.8333, 0.3333, 0.1128], ["Si", 0.0, 0.6667, 0.1128], ["Si", 0.0, 0.1667, 0.1128], ["C", 0.1667, 0.6667, 0.127], ["C", 0.3333, 0.0, 0.127], ["C", 0.1667, 0.1667, 0.127], ["C", 0.3333, 0.5, 0.127], ["C", 0.5, 0.8333, 0.127], ["C", 0.5, 0.3333, 0.127], ["C", 0.6667, 0.6667, 0.127], ["C", 0.8333, 0.0, 0.127], ["C", 0.6667, 0.1667, 0.127], ["C", 0.8333, 0.5, 0.127], ["C", 0.0, 0.8333, 0.127], ["C", 0.0, 0.3333, 0.127], ["Si", 0.1667, 0.6667, 0.1693], ["Si", 0.3333, 0.0, 0.1693], ["Si", 0.1667, 0.1667, 0.1693], ["Si", 0.3333, 0.5, 0.1693], ["Si", 0.5, 0.8333, 0.1693], ["Si", 0.5, 0.3333, 0.1693], ["Si", 0.6667, 0.6667, 0.1693], ["Si", 0.8333, 0.0, 0.1693], ["Si", 0.6667, 0.1667, 0.1693], ["Si", 0.8333, 0.5, 0.1693], ["Si", 0.0, 0.8333, 0.1693], ["Si", 0.0, 0.3333, 0.1693], ["C", 1.0, 0.5, 0.1833], ["C", 0.1667, 0.8333, 0.1833], ["C", 0.0, 0.0, 0.1833], ["C", 0.1667, 0.3333, 0.1833], ["C", 0.3333, 0.6667, 0.1833], ["C", 0.3333, 0.1667, 0.1833], ["C", 0.5, 0.5, 0.1833], ["C", 0.6667, 0.8333, 0.1833], ["C", 0.5, 1.0, 0.1833], ["C", 0.6667, 0.3333, 0.1833], ["C", 0.8333, 0.6667, 0.1833], ["C", 0.8333, 0.1667, 0.1833], ["Si", 1.0, 0.5, 0.2257], ["Si", 0.1667, 0.8333, 0.2257], ["Si", 0.0, 0.0, 0.2257], ["Si", 0.1667, 0.3333, 0.2257], ["Si", 0.3333, 0.6667, 0.2257], ["Si", 0.3333, 0.1667, 0.2257], ["Si", 0.5, 0.5, 0.2257], ["Si", 0.6667, 0.8333, 0.2257], ["Si", 0.5, 1.0, 0.2257], ["Si", 0.6667, 0.3333, 0.2257], ["Si", 0.8333, 0.6667, 0.2257], ["Si", 0.8333, 0.1667, 0.2257], ["C", 0.1667, 0.6667, 0.2398], ["C", 0.3333, 0.0, 0.2398], ["C", 0.1667, 0.1667, 0.2398], ["C", 0.3333, 0.5, 0.2398], ["C", 0.5, 0.8333, 0.2398], ["C", 0.5, 0.3333, 0.2398], ["C", 0.6667, 0.6667, 0.2398], ["C", 0.8333, 0.0, 0.2398], ["C", 0.6667, 0.1667, 0.2398], ["C", 0.8333, 0.5, 0.2398], ["C", 0.0, 0.8333, 0.2398], ["C", 0.0, 0.3333, 0.2398], ["H", 0.1667, 0.6667, 0.2638], ["H", 0.3333, 0.0, 0.2638], ["H", 0.1667, 0.1667, 0.2638], ["H", 0.3333, 0.5, 0.2638], ["H", 0.5, 0.8333, 0.2638], ["H", 0.5, 0.3333, 0.2638], ["H", 0.6667, 0.6667, 0.2638], ["H", 0.8333, 0.0, 0.2638], ["H", 0.6667, 0.1667, 0.2638], ["H", 0.8333, 0.5, 0.2638], ["H", 0.0, 0.8333, 0.2638], ["H", 0.0, 0.3333, 0.2638], ["O", 0.1444, 0.3213, 0.7241], ["O", 0.0127, 0.0078, 0.9625], ["Y", 0.0369, 0.3696, 0.8641], ["O", 0.2365, 0.5552, 0.8455], ["Ti", 0.4185, 0.2573, 0.8667], ["O", 0.3952, 0.9462, 0.8378], ["O", 0.9661, 0.5051, 0.7927], ["O", 0.2718, 0.5689, 0.7756], ["O", 0.6601, 0.8167, 0.6513], ["O", 0.6495, 0.3357, 0.9651], ["O", 0.0854, 0.2783, 0.816], ["O", 0.3785, 0.0886, 0.8882], ["O", 0.666, 0.9111, 0.7297], ["O", 0.4748, 0.5526, 0.7126], ["O", 0.8471, 0.9492, 0.8273], ["Y", 0.8337, 0.3871, 0.6857], ["Y", 0.6313, 0.0801, 0.7512], ["O", 0.1697, 0.3335, 0.9616], ["O", 0.0461, 0.227, 0.8974], ["Y", 0.0558, 0.417, 0.7546], ["O", 0.0245, 0.5283, 0.7181], ["Y", 0.1877, 0.6439, 0.9319], ["Y", 0.6557, 0.6246, 0.6794], ["O", 0.507, 0.9874, 0.9652], ["O", 0.9941, 0.926, 0.8886], ["Y", 0.9917, 0.838, 0.9365], ["O", 0.2421, 0.5001, 0.9049], ["O", 0.3291, 0.6584, 0.6514], ["O", 0.4992, 0.6873, 0.8248], ["Y", 0.5825, 0.0605, 0.8698], ["Y", 0.5459, 0.4239, 0.744], ["Y", 0.8285, 0.8493, 0.7459], ["Y", 0.4779, 0.1729, 0.6802], ["Y", 0.6614, 0.9667, 0.9346], ["Y", 0.1877, 0.8045, 0.7467], ["O", 0.6246, 0.1424, 0.9144], ["O", 0.7093, 0.7132, 0.8677], ["O", 0.3343, 0.7798, 0.7168], ["O", 0.0012, 0.4995, 0.9613], ["O", 0.2832, 0.1445, 0.8388], ["O", 0.2538, 0.0173, 0.7586], ["O", 0.6619, 0.1668, 0.7062], ["Y", 0.7511, 0.3283, 0.8085], ["O", 0.6579, 0.3311, 0.6512], ["O", 0.1659, 0.8163, 0.9078], ["Y", 0.4557, 0.7052, 0.743], ["O", 0.4389, 0.4369, 0.8556], ["O", 0.3568, 0.3069, 0.9102], ["O", 0.1672, 0.801, 0.799], ["Y", 0.7048, 0.708, 0.813], ["O", 0.8436, 0.8265, 0.6988], ["Ti", 0.197, 0.3233, 0.9216], ["Y", 0.7718, 0.5305, 0.8701], ["O", 0.5925, 0.2769, 0.8508], ["O", 0.3267, 0.1804, 0.6509], ["O", 0.8199, 0.17, 0.9616], ["Y", 0.4414, 0.641, 0.8756], ["O", 0.6245, 0.6596, 0.766], ["O", 0.1488, 0.8305, 0.6499], ["O", 0.8373, 0.2127, 0.7763], ["O", 0.3632, 0.176, 0.9619], ["O", 0.9058, 0.7571, 0.7814], ["Y", 0.1906, 0.1728, 0.7484], ["O", 0.5794, 0.2353, 0.7756], ["O", 0.8421, 0.6625, 0.9625], ["O", 0.697, 0.4688, 0.7074], ["O", 0.5004, 0.4927, 0.9634], ["O", 0.7431, 0.9837, 0.8867], ["O", 0.8517, 0.6802, 0.6508], ["Y", 0.3729, 0.0792, 0.799], ["O", 0.501, 0.0025, 0.6528], ["O", 0.4842, 0.4854, 0.65], ["O", 0.1762, 0.8385, 0.9633], ["Ti", 0.9741, 0.6716, 0.807], ["O", 0.9151, 0.4501, 0.8889], ["Y", 0.8051, 0.3409, 0.9326], ["Ti", 0.512, 0.3625, 0.941], ["O", 0.7521, 0.5323, 0.82], ["O", 0.8175, 0.1972, 0.8364], ["Ti", 0.9952, 0.8483, 0.6731], ["Y", 0.3222, 0.4365, 0.8136], ["Y", 0.1812, 0.9122, 0.8646], ["O", 0.9855, 0.7106, 0.8477], ["O", 0.4553, 0.8338, 0.9003], ["Y", 0.3347, 0.7464, 0.8126], ["O", 0.4467, 0.9003, 0.7741], ["O", 0.9637, 0.0571, 0.7706], ["O", 0.8233, 0.1716, 0.6529], ["O", 0.0982, 0.8414, 0.7058], ["Ti", 0.914, 0.1317, 0.8052], ["Y", 0.1826, 0.6811, 0.6793], ["Y", 0.2955, 0.3667, 0.6834], ["O", 0.6489, 0.4325, 0.9112], ["Ti", 0.8393, 0.9105, 0.869], ["O", 0.0104, 0.9975, 0.6509], ["Y", 0.6758, 0.9885, 0.6793], ["Y", 0.3687, 0.0017, 0.9327], ["O", 0.1492, 0.3301, 0.6497], ["O", 0.3588, 0.3157, 0.7786], ["O", 0.6778, 0.8248, 0.9639], ["O", 0.9962, 0.5072, 0.6515], ["O", 0.339, 0.674, 0.9638], ["O", 0.3762, 0.2495, 0.7143]]}, "definitions": "The barrier for holes is the channel's valence edge less the insulator's, and that for electrons is the insulator's conduction edge less the channel's. By our own rule, the glass's valence edge passes over one filled level for every 20 anions, which in oxides usually puts it 0.2 to 0.7 eV under the highest, and with nitrogen can put it further. Its conduction edge passes over up to as many empty levels that are spread over fewer than ten atoms.", "run_times": ["r²SCAN and HSE06 on the channel's crystal (8 atoms): 8 s on 16 vCPUs (Intel Xeon).", "melt, quench and vibrations of the glass with PET-MAD, 6 runs (104 atoms): 2,164 to 2,673 s each on 4 vCPUs (AMD EPYC).", "r²SCAN relaxation of the glass in the DFT code, 6 runs (104 atoms): 203 to 1,506 s each on 16 vCPUs (AMD EPYC, Intel Xeon).", "levels of the glass in the DFT code, once with HSE06 and twice with dielectric-dependent PBE0, 6 runs (104 atoms): 273 to 730 s each on 16 vCPUs (AMD EPYC, Intel Xeon).", "melt and quench of the insulator on the channel with PET-MAD, 10 runs (271 atoms): 1,185 to 1,852 s each on 16 vCPUs (AMD EPYC).", "r²SCAN relaxation of the stack in the DFT code, 10 runs (367 atoms): 269 to 738 s each on 16 vCPUs (Intel Xeon)."]}